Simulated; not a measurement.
{"material": "amorphous SiO₂/largely crystalline HfO₂ with an oxide layer of 75% Yb and 25% Mg", "family": "dipole layers between amorphous silica and largely crystalline hafnia", "design": {"dopant": "Mg", "codopant": "Yb", "share": 75}, "added_cations_1e14_per_cm2": {"Mg": 1.81, "Yb": 5.44}, "method": "Learned potentials made this structure. NEP89 quenched the two films, and PET-MAD relaxed them, and then, with every mass set to 25 u, melted the middle of the stack at 5000 K, held it at 3200 K for 4.5 ps, cooled it to 1400 K in 9 ps and then to 100 K, and relaxed it. r²SCAN in VASP at 420 eV (PAW, Γ point, dipole correction) then relaxed it for up to 12 steps, towards 0.12 eV/Å. Atoms tagged 0 stayed where the potentials put them, and those tagged 2 moved as one body. A threshold shift is the vacuum step of a blank, which is the same stack with a layer of HfO₂, less this stack's. The learned potential is poor for open 4f shells, so it melted Lu in place of Yb, and only the DFT relaxation tells the two apart. There Yb is trivalent, with its 4f electrons held in the core, so their levels are left out of the gap. Our DFT code has no PAW file of Eu, Gd or Yb with 4f in the core, so VASP calculated these cells. The undoped ones are our DFT code's.", "check_against_measurements": "This method missed its check: for six elements, differences between mean shifts were 0.32 V off, where 0.25 was allowed and predicting no change gives 0.44. That supports a large change's direction, and not its size. The other quantities are unchecked. No measured shift was compared for Yb.", "limits": "There is no silicon channel, gate metal or fixed charge, and the layer was put at the interface by hand. The potentials have no explicit long-range electrostatics. PET-MAD's energies favour large dipoles more than r²SCAN's do, so it probably exaggerates differences between layers. The slab's free faces can set its gap. The melt's height is fixed by an assumed volume for each oxide, which the added thickness mostly repeats.", "note": "This is one small glass. Its step scatters from glass to glass by 0.6 to 1.2 V, depending on the layer, so only the mean of many is a prediction. A state's shares are of its weight inside VASP's PAW spheres, and another division would give other shares.", "zero_of_the_shifts": "The blank only adds HfO₂ to HfO₂, which should shift nothing, yet its vacuum step lies 0.26 ± 0.05 V from that of the stack with no layer, for an unknown cause. So the zero of these shifts is unsure by about that much, and those from the blank were mostly more negative than the measured ones.", "threshold_shift_of_all_cells_V": {"mean": -0.277, "standard_error": 0.067, "cells": 126, "mean_from_the_stack_with_no_layer": -0.003}, "r2SCAN": {"vacuum_step_hafnia_less_silica_eV": -1.502, "slab_gap_eV": 4.072, "highest_filled_state_shares": {"O": 0.92, "Si": 0.0, "Hf": 0.02, "Mg": 0.01, "Yb": 0.05}, "lowest_empty_state_shares": {"O": 0.15, "Si": 0.0, "Hf": 0.84, "Mg": 0.0, "Yb": 0.01}, "threshold_shift_V": 0.212, "largest_force_left_eV_per_angstrom": 0.185, "dopants": {"Mg": {"effective_coordination_number": 3.84, "oxygen_bond_angstrom": 2.026, "share_of_its_oxygens_on_Si": 0.12, "share_of_its_oxygens_on_Hf": 0.75}, "Yb": {"effective_coordination_number": 4.88, "oxygen_bond_angstrom": 2.18, "share_of_its_oxygens_on_Si": 0.5, "share_of_its_oxygens_on_Hf": 0.5}}, "Si_O_Si_bridges": 42, "oxygens_on_one_Si": 12, "O_O_bonds": 0}, "structure_from_the_learned_potentials": {"cell_angstrom": [10.5, 10.5, 29.0], "elements": "O O O Si O Si Si Si Si O O O Si O O Si O O Si O Si O O Si O Si O Si O Si O O O O O Si O O Si O Si O O O O O O Si O O O O O O O Si O Si Si Si Si O Si O O O O O Si O O O O Hf O Hf Hf O O O O O O O O O Hf Hf O O O Hf O Hf O O O O Hf O Hf O O O Hf O Hf Hf O O O O Hf Hf Hf O Hf Hf O Hf O O O Hf Hf Hf O O O Hf O Hf O O O O O O O O Hf O O O O Mg O O O O Yb O Yb O Yb Mg O Yb O O O Yb Yb", "tags": "1010011110010111110000110000100011111101010100100001000111101011010101002212212212222111212111222221221121112122122111121111221212211121211112221111111111111111111", "positions_angstrom": [[2.421, 5.418, 10.677], [8.64, 5.703, 7.702], [2.167, 9.784, 9.341], [5.654, 4.928, 6.892], [6.681, 10.021, 9.002], [5.339, 0.313, 8.733], [0.228, 4.106, 13.174], [2.324, 6.205, 12.142], [1.545, 4.823, 9.429], [6.353, 4.644, 8.339], [8.553, 8.902, 7.584], [0.721, 2.797, 12.329], [1.719, 0.686, 8.683], [6.926, 0.775, 11.568], [7.295, 6.239, 11.904], [8.531, 0.706, 11.182], [4.387, 9.691, 8.047], [9.206, 2.118, 10.774], [2.967, 1.622, 6.114], [2.766, 3.223, 5.803], [8.082, 9.222, 9.081], [2.188, 3.916, 8.172], [7.829, 7.952, 10.056], [0.273, 2.532, 10.783], [8.873, 7.211, 5.555], [7.969, 4.474, 8.549], [9.904, 9.843, 5.543], [2.728, 4.519, 6.756], [9.312, 4.604, 12.567], [0.227, 0.651, 6.084], [0.451, 7.987, 6.924], [4.494, 1.259, 5.62], [6.888, 8.637, 12.576], [9.002, 10.234, 9.959], [8.272, 4.586, 10.101], [3.396, 8.766, 8.972], [1.267, 1.53, 10.001], [1.32, 5.302, 13.096], [8.563, 2.838, 6.161], [9.245, 0.217, 12.543], [8.208, 5.837, 6.131], [4.716, 0.743, 10.186], [2.876, 1.287, 7.708], [0.077, 3.711, 14.746], [8.455, 3.114, 7.775], [5.592, 3.574, 6.027], [1.96, 7.771, 12.211], [9.53, 8.482, 6.37], [0.432, 0.506, 7.7], [6.58, 5.996, 6.084], [1.726, 0.815, 5.422], [9.454, 7.792, 12.165], [4.114, 5.325, 7.018], [0.811, 6.047, 8.711], [7.326, 1.817, 5.746], [7.955, 7.725, 11.698], [4.652, 10.197, 12.754], [9.75, 3.203, 16.05], [5.907, 3.074, 13.226], [1.43, 6.865, 7.459], [5.252, 0.841, 11.715], [1.761, 5.754, 6.308], [7.976, 4.794, 11.672], [0.361, 3.936, 10.03], [8.563, 4.352, 5.475], [3.831, 6.179, 12.85], [5.712, 1.647, 7.859], [4.204, 8.218, 10.241], [5.797, 2.002, 6.288], [7.287, 0.821, 16.156], [2.737, 7.598, 8.089], [9.898, 2.016, 5.78], [8.343, 2.957, 21.765], [9.816, 9.956, 23.149], [7.018, 1.12, 19.834], [9.818, 2.956, 23.15], [1.979, 8.206, 22.046], [6.922, 8.073, 19.951], [0.612, 4.704, 23.517], [3.092, 6.456, 21.762], [1.676, 10.239, 14.265], [5.813, 6.458, 21.568], [8.671, 1.207, 23.578], [3.42, 4.706, 23.576], [8.341, 6.459, 21.766], [3.812, 10.328, 16.624], [5.775, 2.924, 19.385], [3.281, 8.246, 17.069], [0.612, 8.207, 23.52], [4.522, 1.029, 19.454], [5.812, 9.956, 21.568], [5.709, 9.853, 19.52], [10.28, 3.883, 17.46], [0.528, 6.544, 19.507], [0.566, 2.955, 21.562], [5.86, 1.206, 23.525], [3.094, 2.956, 21.761], [8.672, 8.208, 23.578], [4.566, 2.955, 23.152], [2.074, 2.873, 17.956], [7.229, 1.208, 22.053], [3.419, 1.207, 23.575], [4.517, 4.675, 19.456], [9.453, 9.314, 14.741], [7.231, 4.707, 22.052], [4.487, 6.232, 17.354], [5.588, 6.428, 19.227], [0.457, 9.966, 19.469], [0.563, 9.955, 21.563], [6.985, 4.705, 19.816], [0.564, 6.457, 21.563], [8.672, 4.709, 23.577], [8.364, 8.103, 18.378], [7.227, 8.208, 22.055], [1.981, 4.705, 22.046], [1.774, 1.216, 19.916], [3.05, 4.74, 17.999], [8.247, 0.879, 17.92], [9.574, 9.716, 17.805], [4.563, 9.956, 23.153], [1.639, 8.283, 19.972], [2.489, 5.092, 16.013], [1.785, 4.702, 19.847], [8.435, 4.785, 18.186], [1.98, 1.207, 22.046], [9.817, 6.457, 23.149], [9.743, 6.563, 17.724], [5.861, 4.706, 23.522], [9.66, 8.169, 19.83], [4.564, 6.455, 23.152], [5.815, 2.956, 21.568], [3.116, 1.159, 18.077], [9.727, 4.726, 19.703], [1.732, 10.14, 17.921], [3.419, 8.206, 23.574], [4.508, 8.331, 18.908], [0.611, 1.207, 23.517], [7.392, 2.891, 18.079], [2.006, 6.509, 18.115], [9.812, 1.376, 19.229], [0.534, 3.01, 19.388], [3.091, 9.957, 21.762], [8.34, 9.957, 21.765], [5.859, 8.206, 23.527], [6.744, 1.934, 14.021], [0.896, 6.292, 16.435], [7.054, 9.679, 18.058], [9.795, 1.608, 16.326], [7.175, 6.434, 17.923], [8.279, 3.96, 16.032], [4.132, 5.806, 14.988], [6.839, 3.784, 12.142], [4.751, 8.085, 12.17], [4.794, 2.27, 12.345], [0.336, 9.141, 12.952], [3.547, 9.958, 14.596], [4.712, 2.824, 17.552], [0.469, 10.059, 15.973], [4.109, 8.016, 15.215], [5.356, 4.03, 14.443], [1.499, 8.12, 16.168], [6.419, 2.742, 16.026], [7.75, 10.361, 14.083]]}, "structure_after_r2SCAN": {"cell_angstrom": [10.5, 10.5, 29.0], "elements": "O O O Si O Si Si Si Si O O O Si O O Si O O Si O Si O O Si O Si O Si O Si O O O O O Si O O Si O Si O O O O O O Si O O O O O O O Si O Si Si Si Si O Si O O O O O Si O O O O Hf O Hf Hf O O O O O O O O O Hf Hf O O O Hf O Hf O O O O Hf O Hf O O O Hf O Hf Hf O O O O Hf Hf Hf O Hf Hf O Hf O O O Hf Hf Hf O O O Hf O Hf O O O O O O O O Hf O O O O Mg O O O O Yb O Yb O Yb Mg O Yb O O O Yb Yb", "tags": "1010011110010111110000110000100011111101010100100001000111101011010101002212212212222111212111222221221121112122122111121111221212211121211112221111111111111111111", "positions_angstrom": [[2.529, 5.344, 10.599], [8.64, 5.703, 7.702], [2.216, 9.785, 9.337], [5.654, 4.928, 6.892], [6.681, 10.021, 9.002], [5.34, 0.3, 8.695], [0.361, 4.08, 13.098], [2.504, 6.121, 12.054], [1.56, 4.815, 9.406], [6.353, 4.644, 8.339], [8.553, 8.902, 7.584], [0.804, 2.751, 12.279], [1.719, 0.686, 8.683], [7.019, 0.651, 11.431], [7.385, 6.193, 11.911], [8.624, 0.661, 11.114], [4.4, 9.689, 7.975], [9.234, 2.11, 10.746], [2.967, 1.622, 6.114], [2.766, 3.223, 5.803], [8.082, 9.222, 9.081], [2.188, 3.916, 8.172], [7.812, 7.954, 10.065], [0.3, 2.52, 10.752], [8.873, 7.211, 5.555], [7.969, 4.474, 8.549], [9.904, 9.843, 5.543], [2.728, 4.519, 6.756], [9.388, 4.537, 12.574], [0.227, 0.651, 6.084], [0.451, 7.987, 6.924], [4.494, 1.259, 5.62], [7.175, 8.562, 12.625], [9.081, 10.211, 9.876], [8.356, 4.608, 10.077], [3.44, 8.761, 8.932], [1.287, 1.509, 9.999], [1.436, 5.286, 13.003], [8.563, 2.838, 6.161], [9.413, 0.127, 12.413], [8.208, 5.837, 6.131], [4.721, 0.705, 10.154], [2.876, 1.287, 7.708], [0.347, 3.674, 14.669], [8.455, 3.114, 7.775], [5.592, 3.574, 6.027], [2.19, 7.691, 12.081], [9.53, 8.482, 6.37], [0.432, 0.506, 7.7], [6.58, 5.996, 6.084], [1.726, 0.815, 5.422], [9.693, 7.611, 11.927], [4.114, 5.325, 7.018], [0.811, 6.047, 8.711], [7.326, 1.817, 5.746], [8.145, 7.647, 11.659], [4.844, 9.939, 12.605], [10.03, 2.879, 15.831], [6.147, 2.86, 13.122], [1.43, 6.865, 7.459], [5.365, 0.664, 11.639], [1.761, 5.754, 6.308], [8.067, 4.737, 11.648], [0.385, 3.938, 10.033], [8.563, 4.352, 5.475], [4.027, 6.03, 12.704], [5.712, 1.647, 7.859], [4.33, 8.182, 10.137], [5.797, 2.002, 6.288], [7.542, 0.53, 15.991], [2.737, 7.598, 8.089], [9.898, 2.016, 5.78], [8.743, 2.547, 21.44], [10.217, 9.546, 22.824], [7.426, 0.676, 19.538], [10.219, 2.546, 22.825], [2.38, 7.796, 21.721], [7.314, 7.688, 19.643], [1.013, 4.294, 23.192], [3.493, 6.046, 21.437], [1.931, 9.996, 14.025], [6.214, 6.048, 21.243], [9.072, 0.797, 23.253], [3.82, 4.296, 23.251], [8.741, 6.049, 21.441], [4.139, 10.072, 16.337], [6.115, 2.56, 19.128], [3.502, 8.021, 16.855], [1.012, 7.796, 23.195], [4.939, 0.629, 19.149], [6.213, 9.546, 21.244], [6.099, 9.439, 19.207], [10.566, 3.4, 17.291], [0.92, 6.132, 19.19], [0.966, 2.545, 21.237], [6.261, 0.796, 23.2], [3.495, 2.546, 21.436], [9.072, 7.798, 23.253], [4.967, 2.545, 22.827], [2.413, 2.492, 17.652], [7.63, 0.797, 21.728], [3.819, 0.797, 23.25], [4.9, 4.293, 19.209], [9.752, 9.062, 14.473], [7.632, 4.297, 21.727], [4.914, 5.748, 17.087], [5.957, 6.041, 18.909], [0.844, 9.548, 19.172], [0.964, 9.545, 21.238], [7.363, 4.324, 19.547], [0.964, 6.046, 21.238], [9.073, 4.299, 23.252], [8.756, 7.704, 18.085], [7.628, 7.797, 21.73], [2.382, 4.294, 21.721], [2.176, 0.807, 19.601], [3.438, 4.346, 17.711], [8.575, 0.499, 17.697], [9.942, 9.354, 17.544], [4.964, 9.546, 22.828], [2.046, 7.88, 19.654], [2.859, 4.714, 15.752], [2.182, 4.303, 19.531], [8.791, 4.407, 17.975], [2.381, 0.796, 21.721], [10.217, 6.046, 22.824], [10.122, 6.136, 17.45], [6.261, 4.295, 23.197], [10.07, 7.768, 19.516], [4.964, 6.045, 22.827], [6.216, 2.545, 21.243], [3.495, 0.822, 17.82], [10.121, 4.352, 19.462], [2.158, 9.695, 17.647], [3.819, 7.796, 23.249], [4.897, 7.94, 18.578], [1.012, 0.797, 23.192], [7.719, 2.513, 17.869], [2.388, 6.129, 17.805], [10.216, 0.975, 18.92], [0.904, 2.623, 19.094], [3.492, 9.546, 21.437], [8.741, 9.547, 21.44], [6.26, 7.796, 23.202], [7.098, 1.763, 13.843], [1.262, 5.916, 16.094], [7.447, 9.264, 17.753], [10.067, 1.268, 15.938], [7.562, 6.051, 17.656], [8.574, 3.656, 15.868], [4.478, 5.559, 14.827], [6.916, 3.692, 12.002], [5.047, 7.864, 11.981], [4.948, 2.049, 12.388], [0.55, 9.037, 12.662], [3.795, 9.678, 14.362], [5.01, 2.481, 17.338], [0.759, 9.741, 15.72], [4.375, 7.757, 15.06], [5.656, 3.784, 14.376], [1.769, 7.787, 15.899], [6.728, 2.472, 15.864], [8.035, 10.163, 13.995]]}, "run_times": ["melt and quench of 2 cells with the learned potential PET-MAD, 64 runs (163 atoms): 2,110 to 5,695 s each on 4 vCPUs (AMD EPYC, Intel Xeon).", "r²SCAN relaxation in VASP, 128 runs (163 atoms): 940 to 15,876 s each on 16 vCPUs (AMD EPYC, Intel Xeon).", "HSE06 single point in VASP, 4 runs (163 atoms): 1,570 to 2,206 s each on 16 vCPUs (AMD EPYC)."]}